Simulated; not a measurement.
{"formula": "Cs3PaCl8", "space_group": "I-42m", "property": "relaxed structure and formation energy", "method": {"name": "r²SCAN+rVV10", "program": "dft", "known_error": "On compounds of Pa to Cm in our tests, with or without rVV10, it missed over 50 measured formation enthalpies by 0.07 to 0.08 eV per atom and 147 volumes by 2.2% on average. Its competing phases and elements may have used any of our builds. Put on one zero, their energies agreed within 0.13 meV per atom in nine of ten, but about one magnetic run in fifty ended in another state."}, "notes": ["The values with spin–orbit coupling rest on a further run, with no atom moved. All the others leave it out. With Pa to Cm we haven't tested the coupling's effect on the formation energy against measurement, and it can differ much between functionals and between programs.", "The hull is built from a list of measured and predicted phases of these elements, in the same method. Most of those were relaxed by a learned potential and then loosely by DFT, which in a few left the potential's cell as it was.", "In our tests the cohesive energies of Th to Cm missed by up to 1 eV per atom.", "A label such as Cs1 counts that element's sites, in the structure's order.", "The formation energy is relative to bcc Cs, tetragonal Pa and Cl₂ molecules.", "Our list of phases has no other structure of this formula, so none was compared.", "Few compounds of Pa have been made, so a missing competing phase is likelier than usual.", "Protactinium has no stable isotope, so this crystal is radioactive.", "Where empty 5f levels set the gap, that in r²SCAN+rVV10 can be far narrower than a hybrid functional's, and we haven't tested it against measurement.", "With spin–orbit coupling a gap in r²SCAN+rVV10 is usually too narrow, so it needn't be nearer the real one than the gap without."], "values": {"formation_energy_eV_per_atom": -2.269, "energy_above_hull_meV_per_atom": 58, "cohesive_energy_eV_per_atom": 3.91, "band_gap_eV": 2.02, "gap_is_direct": true, "least_direct_gap_eV": 2.02, "density_g_per_cm3": 3.66, "volume_Å3_per_atom": 34.56, "magnetic_order": "none", "formation_energy_with_spin_orbit_eV_per_atom": -2.275, "band_gap_with_spin_orbit_eV": 1.79, "least_direct_gap_with_spin_orbit_eV": 1.79, "dimensions_of_bonding": 3, "is_polar": false, "nearest_neighbours_Å": {"Pa–Cl": 2.66, "Cs–Cl": 3.39}, "neighbours": {"Cs1": "8 Cl (4 at 3.52 and 4 at 3.85 Å)", "Cs2": "8 Cl (4 at 3.39 and 4 at 3.71 Å)", "Pa": "8 Cl (4 at 2.66 and 4 at 2.74 Å) [PaCl₈ triangular dodecahedron]", "Cl1": "1 Pa at 2.74 Å and 3 Cs (2 at 3.39 and 1 at 3.85 Å)", "Cl2": "1 Pa at 2.66 Å and 3 Cs (1 at 3.52 and 2 at 3.71 Å)"}, "lowest_mixture_of_other_formulas": [{"formula": "CsPaCl6", "space_group": "C2/c", "share_of_atoms": 0.667, "formation_energy_eV_per_atom": -2.32, "structure_is_by_analogy": true}, {"formula": "CsCl", "space_group": "Pm-3m", "share_of_atoms": 0.333, "formation_energy_eV_per_atom": -2.341, "structure_is_from": "the Materials Project"}], "energy_above_that_mixture_meV_per_atom": 58}, "structure": {"cell": {"a": 8.49, "c": 11.507}, "sites": [["Cs", "2a", 0, 0, 0], ["Cs", "4d", 0, 0.5, 0.25], ["Pa", "2b", 0, 0, 0.5], ["Cl", "8i", 0.131, 0.131, 0.3054], ["Cl", "8i", 0.2131, 0.2131, 0.5645]], "relaxed_in": "r²SCAN+rVV10", "before_relaxation": {"source": "a calculated one from the Alexandria database", "space_group": "I-42m", "cell": {"a": 8.426, "c": 12.851}, "sites": [["Cs", "2a", 0, 0, 0], ["Cs", "4d", 0, 0.5, 0.25], ["Pa", "2b", 0, 0, 0.5], ["Cl", "8i", 0.138, 0.138, 0.33], ["Cl", "8i", 0.215, 0.215, 0.5673]]}}, "notes_on_the_results": {"notes": ["DFT reaches this structure both by itself and after a learned potential has taken the relaxation's first steps. No distortion of lower symmetry was looked for, except any that an order of spins or orbitals brings, so the crystal may be unstable against one.", "No moments survive from a start with parallel spins.", "The band gap is direct, at Γ. The valence bands are as high at the zone-boundary point k = (0.5, 0, 0.5), to within 0.01 eV. Here k is in the reciprocal axes of the conventional cell."]}, "run_times": {"relaxation_and_ground_state": ["The learned potential PET-MAD, first guess at the structure, which DFT may not use (12 atoms): 12 s on 4 vCPUs (Intel Xeon).", "r²SCAN+rVV10 single point, 4 runs (12 atoms): from 10 s (16 k-points) to 29 s (3×3×3 k-mesh, spin-polarised) on 4 vCPUs (Intel Xeon), summing to 89 s.", "r²SCAN+rVV10 relaxation, 3 runs (12 atoms): from 22 s (16 k-points, 2 steps) to 34 s (3×3×3 k-mesh, 7 steps) on 4 vCPUs (Intel Xeon), summing to 83 s.", "r²SCAN+rVV10 single point with band energies (12 atoms, 3×3×3 k-mesh, bands at 37 k-points): 12 s on 16 vCPUs (Intel Xeon).", "r²SCAN+rVV10 single point with band energies (12 atoms, 3×3×3 k-mesh, bands at 20 k-points): 18 s on 4 vCPUs (Intel Xeon).", "r²SCAN+rVV10+SOC single point with band energies, 2 runs (12 atoms, 16 k-points): 12 s (bands at 8 k-points) and 25 s (with a search for the band edges over many further k-points) on 16 vCPUs (Intel Xeon).", "Together these used 27 vCPU-minutes."]}}